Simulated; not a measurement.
{"formula": "Sc2(CN2)3", "space_group": "R-3c", "property": "elastic stiffness", "method": {"name": "r²SCAN, from the stresses under strains of about 1% with the atoms relaxed, at 0 K", "program": "dft", "known_error": "In our tests of r²SCAN on semiconductors and insulators without moments, the bulk modulus was typically 6% from the measured one (167 crystals), and the shear modulus 4%, mostly too high (57)."}, "notes": ["The constants are the independent ones, in Voigt's notation, with x along a and y in the plane of a and b.", "The first three moduli are a polycrystal's, as Hill's means of Reuss's and Voigt's bounds, and they give the sound speeds and the Debye temperature. The hydrostatic bulk modulus is a single crystal's, in the limit of zero pressure. The minimum conductivity is Cahill's estimate of what vibrations alone would carry in the same solid fully disordered, at high temperature, and isn't the crystal's.", "An elastically stable crystal can still have unstable vibrations.", "The remaining notes are on the crystal's structure and ground state.", "The gap in r²SCAN is typically 20 to 30% too narrow, by our tests."], "caution": "Some of these results are doubtful; see the notes after them.", "values": {"bulk_modulus_GPa": 88.1, "shear_modulus_GPa": 31.6, "young_modulus_GPa": 84.8, "poisson_ratio": 0.34, "elastically_stable": true, "elastic_constants_GPa": {"C11": 92.6, "C12": 51.0, "C13": 71.6, "C33": 366, "C44": 24.2, "C14": 1.9}, "density_g_per_cm3": 2.35, "hydrostatic_bulk_modulus_GPa": 71.8, "bulk_modulus_bounds_GPa": [71.8, 104], "shear_modulus_bounds_GPa": [25.7, 37.6], "universal_anisotropy_index": 2.8, "bulk_over_shear_modulus": 2.78, "young_moduli_along_x_y_z_GPa": [60.9, 60.9, 295], "linear_compressibilities_along_x_y_z_per_TPa": [6.96, 6.96, 0.01], "longitudinal_sound_speed_km_per_s": 7.45, "transverse_sound_speed_km_per_s": 3.67, "mean_sound_speed_km_per_s": 4.12, "debye_temperature_K": 515, "minimum_lattice_thermal_conductivity_W_per_m_K": 1.5}, "structure": {"cell": {"a": 5.959, "c": 28.959}, "sites": [["Sc", "12c", 0, 0, 0.1649], ["C", "18e", 0.3026, 0, 0.25], ["N", "36f", 0.0011, 0.4022, 0.957]], "relaxed_in": "r²SCAN", "starting_structure": "a calculated one from the Materials Project"}, "ground_state": {"method": "r²SCAN", "program": "dft", "energy_above_hull_meV_per_atom": 0, "magnetic_order": "none"}, "notes_on_the_results": {"notes": ["The crystal is so anisotropic that its polycrystal's moduli are only a rough guide."]}, "run_times": {"this_property": ["r²SCAN relaxation in a fixed cell for the elastic constants, 5 runs (22 atoms, 64 k-points): from 4 s (1 step) to 53 s (5 steps) on 16 vCPUs, summing to 2.3 min."]}}